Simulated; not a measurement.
{"material": "amorphous La₂O₃", "defect": "Ru in place of La", "method": "These results are calculated by density functional theory, in the hybrid HSE06 unless a key names another functional. The film is modelled by 6 periodic cells, with no surface, which were chosen from 9 for a low energy and a wide gap. First the learned potential PET-MAD-S 1.6 quenched them from the melt at about 400 K/ps, with springs to keep hot anions from pairing. r²SCAN then aged each by keeping whichever of over 100 local disturbances lowered it, and r²SCAN+rVV10 relaxed it to zero stress. Plain r²SCAN then relaxed its atoms once more. Each site is a random La atom of a cell. The film only relaxes about the defect, and isn't melted or annealed with it, so an impurity that was there during growth may be bonded otherwise. Our plane-wave PAW DFT code relaxed each charge at fixed volume and spin, first in r²SCAN (500 eV) from distorted starts and from the neighbouring charges' structures, and then in HSE06 (450 eV) from the best of those, at Γ. Spin–orbit coupling and zero-point motion are left out. Charged cells have Kumagai and Oba's correction, and vertical levels that of Gake et al., both in our own code, with the film's dielectric constants from perturbation theory in r²SCAN, at Γ in one to three of its cells.", "known_error": "In our tests, mostly on vacancies, H and main-group guests in oxides and nitrides, a site's thermodynamic level in HSE06 moved by 0.05 eV in VASP at the same structures (root mean square), by 0.2 in a cell four times as large, and by 0.2 with 60% more starts, which moved a mean of six sites by 0.1. Most hardly moved, and a few by 1 eV or more. Those starts moved HSE06's vertical levels by 0.4 eV, and formation energies in both HSE06 and r²SCAN by 0.2, apart from two sites in Si₃N₄. Where we compared them, HSE06's gaps of such cells lay from about 1.5 eV under measured ones (SiO₂ and AlN) to about 1 over (Nb₂O₅), so whether a level near an edge is in a real film's gap isn't settled.", "check_against_measurements": "In HSE06, eleven vertical levels in amorphous oxides were 0.9 eV from measured absorption, photoemission and detrapping energies (root mean square), which misses our bar of 0.6, though an absorption also has the attraction that these leave out. The error in a change was 1.2 eV, against 2.1 for predicting none. HSE06's thermodynamic levels in two silicate glasses failed against redox potentials in melts: under 80% of pairs were in order, and changes were worse than predicting none. A melt compensates each charge and these cells don't, and the errors follow the defect's charge, by about 1 eV for each unit.", "definitions": "A level is the Fermi level at which two relaxed charges are equal in energy, whatever barrier lies between them. A vertical level keeps the atoms of its first charge, and has no attraction between electron and hole. Each method's edges are its own highest filled and lowest empty levels of the same cell with nothing added. They can be tail states, and they and the film's own traps can lie on the miscoordinated atoms that a fast quench leaves. U is the level at which a charge gains an electron less that at which it loses one. It is given only at sites where every carrier is on or beside the defect, and the spin on the Ru changes in both steps with no bond between anions made or broken, so its mean needn't be the difference of the mean levels. A carrier counts as spread if under about half of it lies in a sphere of 15 atoms' volume. So small a cell can't hold a shallow, hydrogen-like state. A state with no unpaired electron is spin-restricted. Each method has its own state of each charge, which is the lowest that it found, except that one with a spread carrier has to be 0.7 eV lower to count, and one with a carrier trapped elsewhere 0.5 eV. Charges that weren't tried can be lower, as the film itself can trap further carriers. A bond is any contact within 0.45 Å of the covalent radii's sum that no third atom bridges at over 80°. Formation energies have the Fermi level at the method's own valence edge, and exchange atoms with hcp Ru and double hcp La. They leave out what the glass itself gained, where undoing the defect shows a gain. If the Ru held all the change, its formal valence would be the charge plus 3. An atom's spin or share is that in its Voronoi cell.", "charges_tried": ["+3", "+2", "+1", "0", "−1"], "site": "4 of 6", "place_angstrom": [10.4, 11.67, 1.53], "bonds_of_the_La_that_was_there_in_r2scan": "O at 2.33, O at 2.39, O at 2.41, O at 2.44, O at 2.48, O at 2.48 Å", "the_host_cells_atoms_by_number_of_bonds_in_r2scan": {"La": {"5": 1, "6": 29, "7": 12}, "O": {"3": 2, "4": 48, "5": 13}}, "structure_before_relaxing_made_from_the_r2scan_host": {"lattice_angstrom": [[11.757, 0.444, 0.135], [0.454, 12.668, -0.64], [0.139, -0.635, 12.331]], "positions_angstrom": {"La1": [8.71, 5.43, 1.19], "La2": [9.55, 11.95, 7.87], "La3": [7.86, 2.36, 2.75], "La4": [1.95, 3.36, 6.98], "La5": [11.93, 8.4, 2.04], "La6": [4.25, 1.99, 0.21], "La7": [7.84, 1.66, 11.31], "La8": [10.74, 0.7, 5.07], "La9": [5.92, 7.7, 11.26], "La10": [7.96, 8.59, 8.49], "La11": [1.58, 0.22, 9.69], "La12": [5.89, 8.88, 5.01], "La13": [4.77, 3.44, 4.09], "La14": [8.48, 4.96, 9.33], "La15": [11.64, 6.86, 7.69], "La16": [9.58, 9.23, 5.08], "La17": [0.75, 4.05, 10.49], "La18": [1.77, 1.39, 3.23], "La19": [6.97, 2.6, 7.31], "La20": [8.02, 5.66, 5.15], "La21": [7.64, 12.29, 4.85], "La22": [10.27, 7.35, 11.23], "La23": [2.16, 4.77, 1.53], "La24": [5.25, -0.96, 9.1], "La25": [11.74, 10.65, 10.45], "La26": [5.3, 6.48, 2.18], "La27": [1.14, 10.42, 6.13], "La28": [3.4, 10.69, 11.77], "La29": [4.45, 4.34, 10.56], "La30": [5.99, 12.09, 1.92], "La31": [3.02, 10.23, 2.89], "La32": [3.41, 8.79, 8.27], "La33": [8.03, 10.83, 11.3], "La34": [2.44, 7.03, 4.78], "La35": [8.1, 8.89, 1.88], "La36": [10.56, 2.59, 7.92], "La37": [-0.41, 4.47, 4.18], "La38": [3.42, 0.09, 6.18], "La39": [2.16, 7.85, -0.99], "La40": [11.33, 1.46, 12.9], "La41": [5.42, 6.02, 7.64], "O42": [1.22, 5.28, 5.9], "O43": [2.26, 9.37, 10.19], "O44": [12.27, 3.6, 2.28], "O45": [11.42, 0.79, 2.72], "O46": [8.13, 8.54, 11.21], "O47": [9.83, 7.42, 1.35], "O48": [8.14, 11.16, 1.25], "O49": [3.04, 2.19, 5.17], "O50": [7.15, 7.37, 3.6], "O51": [9.23, 4.46, 3.45], "O52": [9.61, 6.99, 8.87], "O53": [2.68, 3.68, -0.59], "O54": [0.21, 11.49, 8.22], "O55": [11.57, 2.82, 5.55], "O56": [4.14, 5.89, 12.44], "O57": [7.67, 10.12, 3.98], "O58": [8.8, 4.18, 7.06], "O59": [11.78, 2.26, 10.63], "O60": [3.45, 11.12, 7.32], "O61": [9.78, 4.99, 11.3], "O62": [6.14, 4.03, 8.84], "O63": [3.19, -0.22, 2.12], "O64": [0.87, 6.11, 3.08], "O65": [4.05, 6.95, 9.64], "O66": [11.14, 9.86, 0.01], "O67": [1.39, 9.01, 4.0], "O68": [4.2, 7.62, 6.37], "O69": [7.09, 7.39, 6.56], "O70": [13.69, 14.31, 7.12], "O71": [5.5, 10.52, 0.1], "O72": [5.76, 9.51, 9.17], "O73": [6.49, 4.34, 2.66], "O74": [6.12, 1.35, 4.09], "O75": [7.22, -0.28, 10.12], "O76": [0.99, 5.61, 12.44], "O77": [6.4, 1.03, 0.96], "O78": [5.87, 2.76, 11.55], "O79": [8.88, 1.02, 6.71], "O80": [3.78, -0.25, 10.81], "O81": [12.29, 7.08, 9.96], "O82": [5.61, 0.5, 7.2], "O83": [6.84, 6.63, 9.42], "O84": [1.34, 8.31, 6.98], "O85": [6.98, 7.05, 0.62], "O86": [3.42, 2.74, 2.22], "O87": [8.81, 0.43, 3.86], "O88": [9.71, -0.54, 12.38], "O89": [10.12, 6.95, 5.48], "O90": [10.69, 11.2, 5.74], "O91": [6.01, 4.39, 5.95], "O92": [0.95, -0.69, 11.87], "O93": [3.63, 5.39, 3.43], "O94": [8.66, 2.35, 9.26], "O95": [4.29, 8.31, 3.43], "O96": [7.96, 10.53, 6.83], "O97": [9.0, 3.03, 0.78], "O98": [5.02, 11.23, 4.12], "O99": [2.27, 9.46, 0.83], "O100": [10.22, 9.7, 2.94], "O101": [9.67, 10.15, 9.38], "O102": [11.62, 4.51, 8.41], "O103": [2.73, 4.11, 9.02], "O104": [1.92, 11.98, 4.32], "Ru105": [10.4, 11.67, 1.53]}}, "gap_in_hse06_ev": 4.81, "gap_in_r2scan_ev": 3.78, "levels": [{"charges": "+3/+2", "above_valence_edge_in_hse06_ev": 1.03, "below_conduction_edge_in_hse06_ev": 3.78, "above_valence_edge_in_r2scan_ev": 0.53}, {"charges": "+2/+1", "above_valence_edge_in_hse06_ev": 2.18, "below_conduction_edge_in_hse06_ev": 2.63, "above_valence_edge_in_r2scan_ev": 1.74}, {"charges": "+1/0", "above_valence_edge_in_hse06_ev": 2.32, "below_conduction_edge_in_hse06_ev": 2.49, "above_valence_edge_in_r2scan_ev": 1.73}, {"charges": "0/−1", "above_valence_edge_in_hse06_ev": 2.93, "below_conduction_edge_in_hse06_ev": 1.88, "above_valence_edge_in_r2scan_ev": 2.31}], "vertical_levels": [{"from_charge": "+3", "to_charge": "+2", "above_valence_edge_in_hse06_ev": 2.14, "below_conduction_edge_in_hse06_ev": 2.67}, {"from_charge": "+2", "to_charge": "+3", "above_valence_edge_in_hse06_ev": -0.09, "below_conduction_edge_in_hse06_ev": 4.91, "notes_on_hse06": ["Here it lies within the valence band."]}, {"from_charge": "+2", "to_charge": "+1", "above_valence_edge_in_hse06_ev": 3.13, "below_conduction_edge_in_hse06_ev": 1.68}, {"from_charge": "+1", "to_charge": "+2", "above_valence_edge_in_hse06_ev": 1.21, "below_conduction_edge_in_hse06_ev": 3.6}, {"from_charge": "+1", "to_charge": "0", "above_valence_edge_in_hse06_ev": 3.74, "below_conduction_edge_in_hse06_ev": 1.07}, {"from_charge": "0", "to_charge": "+1", "above_valence_edge_in_hse06_ev": 0.45, "below_conduction_edge_in_hse06_ev": 4.36}, {"from_charge": "0", "to_charge": "−1", "above_valence_edge_in_hse06_ev": 4.01, "below_conduction_edge_in_hse06_ev": 0.8}, {"from_charge": "−1", "to_charge": "0", "above_valence_edge_in_hse06_ev": 1.83, "below_conduction_edge_in_hse06_ev": 2.99}], "u_by_charge_in_hse06_ev": {"+2": 1.15, "+1": 0.14, "0": 0.61}, "states_in_hse06": [{"charge": "+3", "unpaired_electrons": 2, "carriers": "on or beside the defect", "lowest_of_the_charges_tried_at_fermi_levels": "below 1.03 eV", "formation_energy_in_r2scan_ev": 2.79, "correction_included_in_hse06_ev": 0.11, "bonds_of_the_added_Ru": "O at 1.82, O at 1.83, O at 1.84, O at 1.93, O at 1.98, O at 2.11 Å", "atoms_with_most_spin": [{"atom": "Ru105", "spin": 1.35}, {"atom": "O100", "spin": 0.2, "from_the_added_atom_angstrom": 1.9, "bonds": "Ru at 1.93, La at 2.49, La at 2.61, La at 2.85, La at 3.13 Å"}, {"atom": "O88", "spin": 0.14, "from_the_added_atom_angstrom": 2.0, "bonds": "Ru at 1.98, La at 2.45, La at 2.47, La at 2.69 Å"}], "other_minima": [{"uncorrected_energy_over_this_in_hse06_ev": 0.33, "unpaired_electrons": 4}, {"uncorrected_energy_over_this_in_hse06_ev": 0.35, "unpaired_electrons": 4, "carriers": "some trapped elsewhere in the film"}, {"uncorrected_energy_over_this_in_hse06_ev": 0.42, "unpaired_electrons": 0}], "unpaired_electrons_tried_in_either_method": [0, 2, 4], "starts": {"HSE06": 5, "r²SCAN": 19}, "largest_force_ev_per_angstrom": 0.011, "relaxed_positions_of_atoms_that_moved_over_0.15_angstrom": {"La2": [9.61, 12.12, 7.8], "La3": [7.55, 2.14, 2.3], "La4": [2.04, 3.55, 7.12], "La7": [7.74, 2.09, 10.89], "La8": [10.55, 0.35, 4.73], "La9": [6.18, 7.78, 11.06], "La10": [8.31, 8.58, 8.19], "La14": [8.82, 5.01, 9.15], "La15": [11.78, 7.12, 7.79], "La16": [9.53, 9.58, 4.95], "La17": [0.68, 3.87, 10.53], "La20": [7.77, 5.53, 4.88], "La21": [7.3, 12.31, 4.9], "La25": [11.83, 10.46, 10.33], "La30": [5.89, 11.9, 1.95], "La32": [3.59, 8.83, 8.24], "La33": [8.09, 10.95, 11.17], "La35": [7.99, 8.95, 1.69], "La36": [10.64, 2.66, 7.38], "La37": [-0.25, 4.28, 4.01], "La38": [3.26, 0.13, 6.27], "La40": [11.19, 1.26, 12.89], "La41": [5.6, 6.07, 7.66], "O43": [2.51, 9.35, 10.19], "O44": [12.23, 3.4, 2.25], "O45": [11.34, -0.06, 2.33], "O46": [8.33, 8.64, 11.47], "O47": [9.82, 7.65, 1.46], "O48": [8.49, 11.3, 1.17], "O51": [9.48, 5.13, 3.4], "O52": [9.83, 7.02, 9.06], "O55": [11.49, 2.5, 5.13], "O56": [4.0, 5.66, 12.52], "O57": [7.49, 10.3, 3.67], "O58": [8.85, 4.19, 6.8], "O59": [11.87, 2.16, 10.92], "O62": [6.58, 3.8, 9.16], "O63": [3.12, -0.32, 2.21], "O65": [4.31, 6.96, 9.65], "O66": [10.92, 10.21, 0.28], "O68": [4.33, 7.55, 6.38], "O69": [7.16, 7.32, 6.4], "O70": [13.65, 14.55, 7.23], "O71": [5.55, 10.33, 0.29], "O72": [6.15, 9.63, 9.24], "O73": [6.64, 4.42, 2.91], "O74": [6.06, 1.28, 3.96], "O75": [7.22, -0.03, 10.09], "O76": [0.9, 5.69, 12.27], "O77": [6.21, 0.79, 0.94], "O78": [5.78, 2.77, 11.78], "O79": [8.7, 0.97, 6.29], "O81": [12.21, 7.98, 10.09], "O83": [7.15, 6.69, 9.24], "O84": [1.65, 8.31, 7.03], "O87": [9.07, 0.57, 3.01], "O88": [9.78, -0.71, 12.52], "O89": [10.21, 8.25, 6.54], "O91": [5.91, 4.3, 6.04], "O92": [0.92, -0.85, 11.8], "O94": [8.97, 2.06, 8.89], "O96": [8.03, 10.63, 6.59], "O97": [8.87, 3.07, 0.56], "O98": [4.88, 11.24, 4.24], "O99": [2.13, 9.3, 0.85], "O100": [10.46, 10.51, 2.83], "O101": [9.61, 10.38, 9.36], "O103": [2.67, 4.37, 9.13], "Ru105": [10.3, 11.62, 1.26]}}, {"charge": "+2", "unpaired_electrons": 3, "carriers": "on or beside the defect", "lowest_of_the_charges_tried_at_fermi_levels": "above 1.03 eV and below 2.18 eV", "formation_energy_in_r2scan_ev": 3.32, "correction_included_in_hse06_ev": 0.04, "bonds_of_the_added_Ru": "O at 1.91, O at 1.92, O at 1.96, O at 1.97, O at 1.99, O at 2.04 Å", "atoms_with_most_spin": [{"atom": "Ru105", "spin": 2.03}, {"atom": "O66", "spin": 0.23, "from_the_added_atom_angstrom": 1.9, "bonds": "Ru at 1.91, La at 2.47, La at 2.81, La at 3.02, La at 3.05 Å"}, {"atom": "O100", "spin": 0.2, "from_the_added_atom_angstrom": 1.9, "bonds": "Ru at 1.92, La at 2.48, La at 2.53, La at 3.02, La at 3.05 Å"}, {"atom": "O45", "spin": 0.19, "from_the_added_atom_angstrom": 2.0, "bonds": "Ru at 1.97, La at 2.40, La at 2.56, La at 3.02 Å"}], "other_minima": [{"uncorrected_energy_over_this_in_hse06_ev": 0.08, "unpaired_electrons": 3}], "unpaired_electrons_tried_in_either_method": [1, 3], "starts": {"HSE06": 2, "r²SCAN": 14}, "largest_force_ev_per_angstrom": 0.024, "relaxed_positions_of_atoms_that_moved_over_0.15_angstrom": {"La2": [9.66, 12.05, 7.83], "La3": [7.68, 1.99, 2.33], "La4": [1.98, 3.48, 7.1], "La5": [11.97, 8.56, 2.07], "La7": [7.82, 1.91, 11.1], "La8": [10.74, 0.37, 4.82], "La9": [6.12, 7.76, 11.09], "La10": [8.31, 8.55, 8.21], "La14": [8.68, 5.0, 9.25], "La15": [11.78, 7.07, 7.82], "La16": [9.61, 9.56, 4.99], "La17": [0.6, 3.86, 10.54], "La20": [7.76, 5.54, 4.9], "La25": [11.93, 10.36, 10.32], "La30": [5.88, 11.9, 1.94], "La32": [3.66, 8.81, 8.25], "La33": [8.23, 10.9, 11.26], "La35": [8.0, 8.95, 1.75], "La36": [10.43, 2.74, 7.38], "La37": [-0.22, 4.34, 4.03], "La40": [11.25, 1.26, 12.97], "La41": [5.59, 6.06, 7.64], "O43": [2.55, 9.31, 10.2], "O44": [12.24, 3.42, 2.28], "O45": [11.27, 0.13, 2.49], "O46": [8.25, 8.6, 11.41], "O47": [9.84, 7.68, 1.44], "O50": [7.05, 7.41, 3.48], "O51": [9.51, 5.23, 3.48], "O52": [9.82, 6.97, 9.08], "O54": [0.31, 11.36, 8.25], "O55": [11.53, 2.59, 5.25], "O56": [3.99, 5.64, 12.52], "O57": [7.58, 10.22, 3.83], "O58": [8.77, 4.24, 6.83], "O59": [11.81, 2.12, 10.89], "O65": [4.28, 6.88, 9.66], "O66": [10.67, 10.53, 0.13], "O69": [7.16, 7.36, 6.4], "O70": [13.92, 14.43, 7.23], "O71": [5.4, 10.32, 0.27], "O72": [6.03, 9.57, 9.1], "O73": [6.7, 4.37, 2.86], "O75": [7.32, -0.13, 10.12], "O76": [0.9, 5.66, 12.27], "O77": [6.2, 0.89, 0.95], "O79": [8.79, 1.02, 6.51], "O81": [12.21, 7.94, 10.12], "O83": [7.12, 6.73, 9.26], "O84": [1.63, 8.31, 7.08], "O87": [8.82, 0.31, 3.54], "O88": [9.36, -0.22, 13.0], "O89": [10.2, 8.17, 6.58], "O90": [10.83, 11.34, 5.76], "O92": [0.86, -0.88, 11.82], "O94": [8.76, 2.38, 9.06], "O96": [8.17, 10.64, 6.66], "O97": [8.93, 3.19, 0.71], "O99": [2.07, 9.28, 0.83], "O100": [10.42, 10.42, 2.81], "O101": [9.7, 10.34, 9.43], "O103": [2.55, 4.35, 9.12], "Ru105": [10.09, 11.77, 1.47]}}, {"charge": "+1", "unpaired_electrons": 2, "carriers": "on or beside the defect", "lowest_of_the_charges_tried_at_fermi_levels": "above 2.18 eV and below 2.32 eV", "formation_energy_in_r2scan_ev": 5.05, "correction_included_in_hse06_ev": -0.04, "bonds_of_the_added_Ru": "O at 1.96, O at 1.99, O at 2.00, O at 2.02, O at 2.10, O at 2.12 Å", "atoms_with_most_spin": [{"atom": "Ru105", "spin": 1.48}, {"atom": "O45", "spin": 0.18, "from_the_added_atom_angstrom": 2.0, "bonds": "Ru at 1.99, La at 2.38, La at 2.52, La at 3.00 Å"}, {"atom": "O48", "spin": 0.12, "from_the_added_atom_angstrom": 2.0, "bonds": "Ru at 1.96, La at 2.34, La at 2.34, La at 2.49 Å"}], "other_minima": [{"uncorrected_energy_over_this_in_hse06_ev": 0.65, "unpaired_electrons": 4}], "unpaired_electrons_tried_in_either_method": [0, 2, 4], "starts": {"HSE06": 3, "r²SCAN": 18}, "largest_force_ev_per_angstrom": 0.025, "relaxed_positions_of_atoms_that_moved_over_0.15_angstrom": {"La3": [7.71, 1.93, 2.33], "La4": [1.97, 3.47, 7.1], "La5": [11.94, 8.61, 2.07], "La7": [7.87, 1.85, 11.15], "La8": [10.74, 0.34, 4.79], "La9": [6.12, 7.76, 11.11], "La10": [8.3, 8.53, 8.2], "La14": [8.66, 4.99, 9.28], "La15": [11.77, 7.06, 7.81], "La16": [9.59, 9.55, 4.97], "La17": [0.6, 3.85, 10.53], "La20": [7.76, 5.54, 4.91], "La25": [11.94, 10.34, 10.33], "La30": [5.89, 11.88, 1.93], "La32": [3.65, 8.8, 8.25], "La33": [8.35, 10.88, 11.26], "La36": [10.41, 2.73, 7.37], "La37": [-0.21, 4.34, 4.03], "La39": [2.29, 7.76, -1.02], "La40": [11.25, 1.24, 12.97], "La41": [5.57, 6.05, 7.64], "O43": [2.56, 9.29, 10.2], "O44": [12.25, 3.44, 2.29], "O45": [11.27, 0.16, 2.48], "O46": [8.23, 8.58, 11.41], "O47": [9.86, 7.65, 1.42], "O51": [9.51, 5.24, 3.5], "O52": [9.81, 6.95, 9.07], "O54": [0.31, 11.37, 8.24], "O55": [11.51, 2.58, 5.26], "O56": [4.0, 5.63, 12.52], "O57": [7.55, 10.23, 3.82], "O58": [8.76, 4.23, 6.84], "O59": [11.81, 2.11, 10.88], "O65": [4.27, 6.87, 9.66], "O66": [10.61, 10.49, 0.03], "O69": [7.14, 7.35, 6.4], "O70": [13.95, 14.41, 7.23], "O71": [5.34, 10.28, 0.31], "O72": [5.99, 9.54, 9.07], "O73": [6.69, 4.41, 2.87], "O74": [6.06, 1.26, 3.98], "O75": [7.35, -0.17, 10.12], "O76": [0.92, 5.62, 12.24], "O77": [6.19, 0.88, 0.95], "O79": [8.78, 1.02, 6.56], "O81": [12.22, 7.92, 10.1], "O83": [7.1, 6.72, 9.26], "O84": [1.62, 8.31, 7.07], "O87": [8.78, 0.32, 3.63], "O88": [9.34, -0.15, 12.92], "O89": [10.19, 8.12, 6.55], "O90": [10.82, 11.32, 5.75], "O91": [5.89, 4.29, 5.97], "O92": [0.88, -0.89, 11.81], "O94": [8.74, 2.41, 9.11], "O96": [8.15, 10.63, 6.67], "O97": [8.95, 3.22, 0.75], "O99": [2.07, 9.29, 0.83], "O100": [10.37, 10.31, 2.82], "O103": [2.56, 4.33, 9.12], "Ru105": [10.07, 11.78, 1.47]}}, {"charge": "0", "unpaired_electrons": 3, "carriers": "on or beside the defect", "lowest_of_the_charges_tried_at_fermi_levels": "above 2.32 eV and below 2.93 eV", "formation_energy_in_r2scan_ev": 6.79, "bonds_of_the_added_Ru": "O at 1.94, O at 1.94, O at 1.95, O at 1.96 Å", "atoms_with_most_spin": [{"atom": "Ru105", "spin": 2.25}, {"atom": "O45", "spin": 0.21, "from_the_added_atom_angstrom": 1.9, "bonds": "Ru at 1.95, La at 2.46, La at 2.52, La at 2.77 Å"}, {"atom": "O88", "spin": 0.2, "from_the_added_atom_angstrom": 2.0, "bonds": "Ru at 1.96, La at 2.46, La at 2.58, La at 2.64 Å"}, {"atom": "O48", "spin": 0.16, "from_the_added_atom_angstrom": 1.9, "bonds": "Ru at 1.94, La at 2.34, La at 2.45, La at 2.57 Å"}], "other_minima": [{"uncorrected_energy_over_this_in_hse06_ev": 0.37, "unpaired_electrons": 1}, {"uncorrected_energy_over_this_in_hse06_ev": 1.65, "unpaired_electrons": 3, "carriers": "some trapped elsewhere in the film"}, {"uncorrected_energy_over_this_in_hse06_ev": 1.67, "unpaired_electrons": 3, "carriers": "some trapped elsewhere in the film"}], "unpaired_electrons_tried_in_either_method": [1, 3, 5], "starts": {"HSE06": 4, "r²SCAN": 17}, "largest_force_ev_per_angstrom": 0.018, "relaxed_positions_of_atoms_that_moved_over_0.15_angstrom": {"La8": [10.73, 0.46, 5.05], "La16": [9.52, 9.11, 5.21], "La25": [11.79, 10.64, 10.66], "La36": [10.43, 2.64, 7.7], "O45": [11.07, 0.7, 2.63], "O48": [8.3, 11.35, 1.3], "O55": [11.46, 2.65, 5.46], "O66": [11.62, 9.45, -0.21], "O71": [5.67, 10.66, 0.11], "O81": [12.32, 6.86, 9.9], "O87": [8.76, 0.3, 3.9], "O88": [9.75, -0.61, 12.55], "O89": [10.11, 6.79, 5.48], "O90": [10.71, 11.07, 5.84], "O99": [2.57, 9.5, 0.77], "O100": [10.14, 9.34, 3.16], "Ru105": [9.88, 12.45, 1.51]}}, {"charge": "−1", "unpaired_electrons": 2, "carriers": "on or beside the defect", "lowest_of_the_charges_tried_at_fermi_levels": "above 2.93 eV", "formation_energy_in_r2scan_ev": 9.1, "correction_included_in_hse06_ev": 0.12, "bonds_of_the_added_Ru": "O at 1.95, O at 2.03, O at 2.04, O at 2.10 Å", "atoms_with_most_spin": [{"atom": "Ru105", "spin": 1.66}, {"atom": "O87", "spin": 0.12, "from_the_added_atom_angstrom": 1.9, "bonds": "Ru at 1.95, La at 2.28, La at 2.43, La at 2.55 Å"}, {"atom": "O88", "spin": 0.1, "from_the_added_atom_angstrom": 2.0, "bonds": "Ru at 2.04, La at 2.41, La at 2.50, La at 2.56 Å"}], "other_minima": [{"uncorrected_energy_over_this_in_hse06_ev": 0.35, "unpaired_electrons": 2}, {"uncorrected_energy_over_this_in_hse06_ev": 0.52, "unpaired_electrons": 0}], "unpaired_electrons_tried_in_either_method": [0, 2, 4], "starts": {"HSE06": 3, "r²SCAN": 14}, "largest_force_ev_per_angstrom": 0.061, "relaxed_positions_of_atoms_that_moved_over_0.15_angstrom": {"La8": [10.74, 0.43, 4.98], "La16": [9.54, 9.1, 5.24], "La25": [11.79, 10.65, 10.66], "La30": [5.96, 12.24, 1.92], "La35": [8.19, 9.02, 1.97], "La36": [10.4, 2.64, 7.64], "O45": [11.2, 0.79, 2.68], "O47": [9.83, 7.5, 1.22], "O48": [8.19, 11.35, 1.34], "O55": [11.48, 2.65, 5.46], "O57": [7.71, 10.1, 4.12], "O59": [11.84, 2.22, 10.77], "O60": [3.53, 11.01, 7.25], "O66": [11.62, 9.45, -0.22], "O70": [13.87, 14.24, 7.13], "O71": [5.62, 10.66, 0.08], "O81": [12.32, 6.86, 9.9], "O85": [6.98, 7.19, 0.69], "O88": [9.78, -0.62, 12.5], "O89": [10.1, 6.77, 5.48], "O90": [10.71, 11.08, 5.84], "O96": [7.9, 10.62, 6.97], "O99": [2.54, 9.49, 0.79], "O100": [10.15, 9.33, 3.19], "Ru105": [9.87, 12.48, 1.54]}}]}